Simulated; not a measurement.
{"formula": "LiSrLa3FeO8", "space_group": "Amm2", "property": "magnetic ordering temperature, exchange couplings and magnons", "method": {"name": "r²SCAN+U (U = 2.5 eV on Fe) fit to collinear orders' energies, with a classical Monte Carlo", "program": "The DFT code and UppASD 6.0.2", "known_error": "On oxides and fluorides with a U it was mostly too low, and came within a quarter of the measured ordering temperature for 7 of 9 in our first test but only 1 of 11 in a second, where it gave 0.1 to 2 times the measured one, and it was far too high for a ferromagnetic iodide."}, "notes": ["These values belong to the calculated collinear order, which may well not be the real one, and another order would have others.", "The couplings are from the energies of collinear orders, with the relaxed crystal held. 10 runs were made, in cells of up to 28 atoms. The k-meshes have 36 to 45 points.", "They are fitted to E = −Σ J e·e over pairs of unit vectors, so a positive J favours parallel spins. There are 5 couplings, out to 8.8 Å, which take in those of longer bonds. They have as many terms as there are energies, so nothing tests the fit.", "The model leaves out anisotropy, which can hold a collinear order against a small gain.", "The Curie–Weiss temperature is much rougher than an ordering temperature, and can have the wrong sign where couplings compete.", "A coupling's neighbours are the number of such pairs that an atom of its first site has, on average.", "With the same couplings, quantum spins S would have mean-field and Curie–Weiss temperatures (S + 1)/S times as large as these classical ones.", "With a U the couplings and magnons may still be too strong. Classical spins order too low, which can hide that in the temperature.", "The remaining notes are on the crystal's structure and ground state.", "In our tests on oxides, the gap in r²SCAN with a U missed measured ones by 0.5 eV on average, and was about as often too wide as too narrow.", "r²SCAN+U can choose the wrong magnetic order, or give one to a crystal that really has none."], "caution": "Some of these results are doubtful; see the notes after them.", "structure": {"cell": {"a": 5.321, "b": 5.32, "c": 12.962}, "sites": [["Li", "2a", 0, 0, 0], ["Sr", "2b", 0.5, 0, 0.1295], ["La", "2a", 0, 0, 0.3465], ["La", "2a", 0, 0, 0.6282], ["La", "2b", 0.5, 0, 0.8504], ["Fe", "2b", 0.5, 0, 0.4877], ["O", "2a", 0, 0, 0.1673], ["O", "2a", 0, 0, 0.8075], ["O", "2b", 0.5, 0, 0.3211], ["O", "2b", 0.5, 0, 0.6641], ["O", "8f", 0.2568, 0.2408, 0.4861]], "relaxed_in": "r²SCAN+U (U = 2.5 eV on Fe)", "starting_structure": "a calculated one from the Materials Project"}, "values": {"neel_temperature_K": null, "mean_field_temperature_K": null, "curie_weiss_temperature_K": -40, "model_keeps_the_order": false, "magnon_bandwidth_meV": null, "mean_spins_with_what_they_induce_μB": {"Fe": 4.0}, "chief_couplings": [{"pair": "Fe–Fe", "distance_Å": 5.32, "neighbours": 2, "spins": "opposed", "J_meV": -1.92}, {"pair": "Fe–Fe", "distance_Å": 5.32, "neighbours": 2, "spins": "opposed", "J_meV": -1.86}, {"pair": "Fe–Fe", "distance_Å": 7.01, "neighbours": 4, "spins": "half opposed", "J_meV": -0.79}, {"pair": "Fe–Fe", "distance_Å": 7.52, "neighbours": 4, "spins": "parallel", "J_meV": 0.07}, {"pair": "Fe–Fe", "distance_Å": 8.8, "neighbours": 8, "spins": "half opposed", "J_meV": 0.01}]}, "ground_state": {"method": "r²SCAN+U", "program": "dft", "energy_above_hull_meV_per_atom": 0, "magnetic_order": "antiferromagnetic"}, "notes_on_the_results": {"notes": ["All of one atom's couplings add up to: Fe +7.85 meV. In such a sum each counts as positive where it favours this order. In the model, parallel spins lie 9.1 meV per spin above this order, with the structure held.", "Cooled in UppASD, the model ends in a spiral or canted state, 0.15 meV per spin below this order. That gain is 3.8% of the cooled state's energy. In that state the Fe–Fe pairs at 7.01 Å that are parallel in this order have a mean cosine of −0.14, and the Fe–Fe pairs at 7.01 Å that are opposed in this order have a mean cosine of −0.27.", "In a classical Monte Carlo (UppASD) the cooled state orders at 17 K, against 31 K in mean field. Since that state isn't the collinear order that was calculated, neither of its temperatures is given as a value."]}, "run_times": {"this_property": ["r²SCAN+U single point, 8 runs (28 atoms, spin-polarised): from 16 s (45 k-points) to 42 s (36 k-points) on 16 vCPUs (Intel Xeon), summing to 3.7 min.", "r²SCAN+U single point, 2 runs (28 atoms, 36 k-points, spin-polarised): 68 to 89 s each on 4 vCPUs (Intel Xeon).", "UppASD, classical Heisenberg Monte Carlo temperature scan with the model's ground state (2 spins and 20 couplings per cell, supercells of some thousands of spins): 64 s on 16 vCPUs (AMD EPYC).", "Together these used 86 vCPU-minutes."]}}